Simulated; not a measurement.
{"formula": "Ba2CuAuSb2", "space_group": "P-6m2", "property": "optical response and colour of a metal", "method": {"name": "r²SCAN+rVV10", "program": "dft", "known_error": "In our tests on 21 metals, its reflectance near 633 nm missed the measured one by 4 percentage points in the median, but by 19 to 28 in copper, TiN and AuAl₂, and in an earlier test by 38 in VN."}, "notes": ["The spectrum is that of independent particles, without local fields or spin–orbit coupling. The free electrons' damping isn't calculated, but taken as 0.1 eV. The transitions between bands are smeared by 0.1 eV, and their lifetimes, which would smooth peaks and dips, are left out.", "A reflectance is a flat surface's at normal incidence, and the colour is that of its mirror reflection in daylight. They and ε are means over polarisations. The film is free-standing and has that mean ε, and the sunlight is AM1.5G. The sphere is far smaller than the wavelength, and a value for a range is a mean over photon energy. The dip is the lowest clear local minimum from 390 to 750 nm, and its place is only rough."], "caution": "Some of these results are doubtful; see the notes after them.", "structure": {"cell": {"a": 4.691, "c": 9.384}, "sites": [["Ba", "2g", 0, 0, 0.2487], ["Cu", "1c", "1/3", "2/3", 0], ["Au", "1f", "2/3", "1/3", 0.5], ["Sb", "1d", "1/3", "2/3", 0.5], ["Sb", "1e", "2/3", "1/3", 0]], "relaxed_in": "r²SCAN+rVV10", "starting_structure": "a calculated one from the Open Quantum Materials Database"}, "values": {"unscreened_plasma_energy_of_free_electrons_eV": null, "polarisation_of_plasmon_and_onset": "none, as they are those of the mean ε", "lowest_plasmon_eV": null, "interband_onset_eV": null, "reflectance_percent": {"450 nm": 37, "550 nm": 49, "633 nm": 51, "650 nm": 50}, "permittivity_at_633_nm": {"ε1": 14, "ε2": 23}, "dip_in_reflectance": {"wavelength_nm": 400, "reflectance_percent": 32}, "interband_ε2": {"0.5 eV": 6.9, "0.75 eV": 3.7, "1 eV": 3.8, "1.25 eV": 4.3, "1.5 eV": 8.2, "2 eV": 23, "3 eV": 7.7, "5 eV": 8.3}, "colour_CIELAB": {"L*": 75, "a*": -2, "b*": 13, "C*": 13}, "sunlight_absorbed_by_an_opaque_piece_percent": 59, "daylight_through_a_10_nm_film_percent": 26, "width_of_hyperbolic_range_eV": 0.0, "absorption_of_a_small_sphere_in_water_um2_per_um3": {"400 to 700 nm": 15, "700 to 1350 nm": 1.5}, "mean_interband_ε2_from_800_to_2500_nm": 4.9}, "ground_state": {"method": "r²SCAN+rVV10", "program": "dft", "energy_above_hull_meV_per_atom": 11, "magnetic_order": "none"}, "notes_on_the_results": {"notes": ["In this method it is a semimetal, whose few free carriers depend on how the Fermi level is smeared. Their plasma energy comes out about 0.7 eV (0.8 across c and 0.3 along c), which is too rough to count as a value, and the plasmon gets none either.", "Up to 8 eV, the mean ε₂ of the transitions between bands has local peaks of 23 at 2.0 eV and 10 at 3.6 eV. It is already over 1 at 0.3 eV, the lowest energy that is looked at, so no onset is given.", "At 633 nm, by axis, ε is 13 + 27i across c and 16 + 14i along c. Depending on the polarisation, it reflects 54% across c and 44% along c, a contrast of 10 points.", "The absorption of a small sphere of it in water has no strong, clear peak between 0.5 and 5 eV, but rises to 51 μm² per μm³ by 5 eV. The sphere's plasmon needs ε₁ near −3.5 and a small ε₂.", "From 5.66 eV to 6.63 eV, ε₁ is negative for one polarisation and positive for another, and that is the widest of several such stretches. But to count as hyperbolic it has to be larger in size than ε₂ in both, and no such range is 0.05 eV wide. Within that stretch it comes nearest at 6.36 eV, where ε is −1.2 + 4.6i across c and 1.4 + 5.5i along c.", "The remaining notes are on the crystal's structure and ground state.", "The crystal's relaxation began in space group P3m1 with 6 atoms in the primitive cell, and ended within 0.03 Å of the higher symmetry of space group P-6m2.", "The ground state's bands, in r²SCAN+rVV10, touch or overlap only slightly, and that functional can close a real gap.", "Spin–orbit coupling takes the ground state's density of states at the Fermi level from 0.05 to 0.02 per eV per atom."]}, "run_times": {"this_property": ["r²SCAN+rVV10 single point with independent-particle optics (6 atoms, 405 k-points, 104 bands, k·p interpolation between the k-points): 74 s on 4 vCPUs (AMD EPYC)."]}}